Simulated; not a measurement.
{"formula": "Co13Rh3", "space_group": "P-6m2", "property": "orbital make-up of the electronic states", "method": {"name": "r²SCAN, with Löwdin's projections of the states", "program": "our DFT code", "known_error": "In our tests on 61 crystals, our DFT code and VASP agreed within 0.05 eV on a centre and 1 point on a share nine times in ten, but another choice of orbitals often changes a share by 10 to 60% of itself, and typically moves a centre by 0.1 eV, or by 0.3 for an early metal's d and 0.7 for a metal's p."}, "notes": ["Our DFT code projects the states on free atoms' orbitals, made orthogonal by Löwdin's method, and our own script averages over energy, so counts and shares are approximate.", "A shell's centre is the mean energy of the middle 80% of its filled states, over all its element's atoms, and its marks are the means around their 10% and 90% points. Its count includes its share of the bonds, so a formally empty shell has one too.", "Energies are from the Fermi level, and states are counted down to −12 eV. A shell may have gaps between its marks, so its centre is a mean and needn't be a level. Weight in a distant band can pull a mark far out, and the centre too.", "Densities of states are of both spins, and are converged to about 5%, except beside narrow peaks and in dips. Those at the Fermi level are averaged over about 0.1 eV, so beside a steep edge they take in its tail.", "The rest of the states lies in shells that aren't named, such as most elements' outer s, or in no orbital, as between the atoms. Most metals' empty p shells aren't projected on, so their neighbours' counts and shares take in part of that weight.", "The remaining notes are on the crystal's structure and ground state.", "r²SCAN puts the magnetic metals Cr, Fe and Co too low in energy beside many of their compounds, so one that has been made can seem unstable, most of all where that element is among its competing phases.", "r²SCAN can give a metal moments that are too large, or that the real one lacks, and can choose the wrong order."], "caution": "The crystal's structure or ground state is in some doubt; see the notes after the results.", "structure": {"cell": {"a": 5.081, "c": 8.223}, "sites": [["Co", "1a", 0, 0, 0], ["Co", "3j", 0.4961, 0.5039, 0], ["Co", "3k", 0.8405, 0.1595, 0.5], ["Co", "6n", 0.165, 0.835, 0.2452], ["Rh", "1d", "1/3", "2/3", 0.5], ["Rh", "2i", "2/3", "1/3", 0.2528]], "relaxed_in": "r²SCAN", "starting_structure": "a calculated one from the Alexandria database"}, "values": {"filled_shells": {"Co 3d": {"electrons_per_atom": 7.7, "centre_eV": -2.84, "lower_mark_eV": -5.0, "upper_mark_eV": -0.9}, "Rh 4d": {"electrons_per_atom": 8.4, "centre_eV": -3.22, "lower_mark_eV": -5.5, "upper_mark_eV": -1.0}}, "states_at_the_fermi_level_per_eV_per_atom": 0.71, "mean_states_per_eV_per_atom_in_ranges_from_the_fermi_level": {"−1.5 to 0 eV": 1.25, "−0.3 to 0 eV": 0.66, "0 to 0.3 eV": 0.84, "0 to 1.5 eV": 1.16}, "shares_at_the_fermi_level_percent": {"Co 3d": 75, "Rh 4d": 11, "the rest": 14}, "states_at_the_fermi_level_per_eV_per_atom_of_its_element": {"Co 3d": 0.65, "Rh 4d": 0.4}}, "ground_state": {"method": "r²SCAN", "program": "our DFT code", "energy_above_hull_meV_per_atom": 26, "magnetic_order": "ferromagnetic"}, "notes_on_the_results": {"notes": ["Within 1.5 eV of the Fermi level the density of states, per eV and atom and averaged over about 0.1 eV, is highest (1.89) at −1.35 eV. Within 1.5 eV of the Fermi level it is lowest (0.63) at −0.10 eV.", "The remaining notes are on the crystal's structure and ground state.", "The ground state leaves out spin–orbit coupling, which is strong on Rh, and can change or remove the moments, and with them the order and any gap."]}, "run_times": {"this_property": ["Our DFT code, r²SCAN single point with density of states (16 atoms, 320 k-points, 1,800-point k-mesh for the density of states, spin-polarised): 2.5 min on 16 vCPUs (Intel Xeon)."]}}